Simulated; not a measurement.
{"material": "amorphous SiO₂/largely crystalline HfO₂ with an oxide layer of 75% Zr and 25% Na", "family": "dipole layers between amorphous silica and largely crystalline hafnia", "design": {"dopant": "Zr", "codopant": "Na", "share": 25}, "added_cations_1e14_per_cm2": {"Na": 1.81, "Zr": 5.44}, "method": "Learned potentials made this structure. NEP89 quenched the two films, and PET-MAD relaxed them, and then, with every mass set to 25 u, melted the middle of the stack at 5000 K, held it at 3200 K for 4.5 ps, cooled it to 1400 K in 9 ps and then to 100 K, and relaxed it. r²SCAN at 500 eV (PAW, Γ point, dipole correction) then relaxed it for up to 12 steps, towards 0.12 eV/Å. Atoms tagged 0 stayed where the potentials put them, and those tagged 2 moved as one body. The undoped stacks' and crystalline oxides' values were calculated beforehand in the DFT code, with the same PAW files. A threshold shift is the vacuum step of a blank, which is the same stack with a layer of HfO₂, less this stack's.", "check_against_measurements": "This method missed its check: for six elements, differences between mean shifts were 0.32 V off, where 0.25 was allowed and predicting no change gives 0.44. That supports a large change's direction, and not its size. The other quantities are unchecked. No measured shift was compared for Na. No measured shift was compared for Zr.", "limits": "There is no silicon channel, gate metal or fixed charge, and the layer was put at the interface by hand. The potentials have no explicit long-range electrostatics. PET-MAD's energies favour large dipoles more than r²SCAN's do, so it probably exaggerates differences between layers. The slab's free faces can set its gap. The melt's height is fixed by an assumed volume for each oxide, which the added thickness mostly repeats.", "note": "This is one small glass. Its step scatters from glass to glass by 0.6 to 1.2 V, depending on the layer, so only the mean of many is a prediction. A state's shares are as the DFT code divides it among the atoms, and another division would give other shares.", "zero_of_the_shifts": "The blank only adds HfO₂ to HfO₂, which should shift nothing, yet its vacuum step lies 0.26 ± 0.05 V from that of the stack with no layer, for an unknown cause. So the zero of these shifts is unsure by about that much, and those from the blank were mostly more negative than the measured ones.", "threshold_shift_of_all_cells_V": {"mean": -0.462, "standard_error": 0.076, "cells": 128, "mean_from_the_stack_with_no_layer": -0.198}, "r2SCAN": {"vacuum_step_hafnia_less_silica_eV": 0.192, "slab_gap_eV": 4.005, "highest_filled_state_shares": {"O": 0.96, "Si": 0.0, "Hf": 0.04, "Zr": 0.01, "Na": 0.0}, "lowest_empty_state_shares": {"O": 0.66, "Si": 0.3, "Hf": 0.0, "Zr": 0.02, "Na": 0.02}, "threshold_shift_V": -2.014, "largest_force_left_eV_per_angstrom": 0.07, "dopants": {"Na": {"effective_coordination_number": 4.4, "oxygen_bond_angstrom": 2.476, "share_of_its_oxygens_on_Si": 1.0, "share_of_its_oxygens_on_Hf": 0.2}, "Zr": {"effective_coordination_number": 5.99, "oxygen_bond_angstrom": 2.115, "share_of_its_oxygens_on_Si": 0.29, "share_of_its_oxygens_on_Hf": 0.79}}, "Si_O_Si_bridges": 42, "oxygens_on_one_Si": 12, "O_O_bonds": 0}, "structure_from_the_learned_potentials": {"cell_angstrom": [10.5, 10.5, 29.0], "elements": "O O Si O O O O O O Si Si Si Si O O Si O Si O O O Si Si O O Si O O Si O O O O Si O Si Si O O Si O O O O O O O O Si O O O Si O O O O Si Si Si Si O Si Si O O O O O Si O O Hf O O Hf O Hf Hf O O O Hf Hf O O Hf O Hf O Hf O O O Hf O Hf O O O O O Hf O O O O O O O O O O O O O O O O Hf O O Hf Hf O O O Hf O O Hf Hf O O O Hf O O Hf Hf O Hf Hf Hf O O O O O Zr O O O Zr Zr O Zr O O Na Na Zr Zr O O", "tags": "110010010100100011101110111010101001111001101001011001010110000100111010212121212121211122222212111112212222111211112111111211222211222212212122111111111111111111111", "positions_angstrom": [[7.336, 0.974, 12.351], [4.345, 8.615, 10.033], [0.344, 5.976, 6.376], [9.718, 9.804, 5.565], [2.515, 2.142, 9.666], [4.152, 6.838, 8.063], [7.251, 0.693, 5.449], [7.178, 6.206, 11.94], [0.529, 8.757, 7.683], [6.922, 10.082, 11.632], [0.458, 9.596, 9.056], [3.5, 6.407, 6.636], [3.02, 4.242, 12.024], [6.832, 5.11, 6.926], [0.654, 3.058, 8.108], [5.507, 4.121, 6.795], [6.879, 10.383, 9.975], [9.663, 9.33, 11.766], [7.938, 5.737, 9.289], [6.113, 8.684, 8.069], [1.443, 4.538, 11.649], [5.206, 3.652, 9.947], [7.759, 5.215, 10.838], [4.323, 5.068, 6.179], [9.975, 0.243, 12.475], [3.048, 9.189, 10.8], [3.564, 4.924, 13.373], [5.189, 3.599, 8.303], [0.963, 2.073, 9.301], [5.562, 2.706, 5.923], [6.688, 3.967, 10.543], [8.28, 10.356, 7.652], [0.881, 9.262, 15.164], [6.818, 10.139, 8.336], [4.544, 0.043, 5.533], [3.478, 1.748, 10.901], [3.409, 6.244, 14.368], [5.647, 9.309, 12.313], [9.755, 9.403, 10.099], [5.759, 1.071, 6.086], [3.595, 9.379, 7.683], [4.714, 7.229, 13.792], [9.193, 4.539, 11.252], [9.48, 6.137, 7.306], [1.958, 6.806, 13.995], [8.721, 3.647, 7.656], [3.735, 7.748, 5.674], [1.752, 9.067, 9.903], [0.486, 8.895, 6.049], [0.027, 2.506, 10.536], [0.014, 8.132, 12.381], [1.92, 6.02, 6.854], [4.563, 8.34, 8.487], [8.36, 5.606, 17.782], [1.916, 9.595, 5.604], [4.029, 4.515, 10.721], [0.292, 7.362, 5.48], [4.385, 8.716, 13.169], [1.49, 9.63, 16.586], [8.717, 0.44, 6.181], [3.476, 9.358, 6.055], [0.119, 4.393, 5.897], [10.071, 3.192, 6.892], [0.024, 3.705, 11.693], [9.642, 1.796, 6.179], [0.574, 0.648, 8.679], [3.079, 8.463, 12.225], [3.258, 0.224, 11.275], [4.97, 2.099, 10.413], [8.234, 5.179, 7.793], [8.055, 8.951, 11.9], [5.866, 0.78, 7.682], [6.626, 5.77, 22.024], [10.205, 6.416, 16.063], [4.878, 6.883, 21.733], [8.814, 1.732, 13.669], [6.625, 4.397, 23.496], [4.972, 4.258, 19.432], [1.379, 3.106, 23.124], [8.573, 8.292, 17.496], [3.128, 4.397, 23.495], [8.409, 0.367, 17.916], [8.378, 8.356, 23.12], [8.805, 4.737, 15.604], [1.38, 9.612, 21.538], [4.903, 0.24, 18.095], [8.289, 4.221, 19.387], [2.939, 0.308, 19.808], [3.126, 5.77, 22.022], [3.127, 9.647, 23.496], [10.128, 0.523, 22.02], [10.127, 4.4, 23.497], [3.128, 1.956, 23.551], [6.628, 7.206, 23.549], [1.269, 9.451, 19.46], [1.379, 4.361, 21.54], [10.135, 6.709, 18.053], [10.055, 5.488, 19.834], [9.079, 5.97, 13.895], [4.048, 9.761, 14.328], [6.696, 0.225, 19.886], [8.376, 4.361, 21.542], [8.378, 3.106, 23.124], [5.095, 5.718, 17.974], [10.128, 1.958, 23.548], [3.127, 7.206, 23.547], [4.878, 1.635, 21.734], [10.128, 7.209, 23.548], [6.634, 2.958, 19.727], [6.467, 8.462, 15.779], [8.691, 8.523, 14.509], [8.376, 9.611, 21.536], [8.071, 2.956, 17.626], [10.138, 0.165, 19.978], [3.08, 2.604, 12.221], [1.568, 8.256, 17.528], [8.377, 6.886, 21.733], [3.233, 5.534, 19.804], [6.674, 5.462, 19.952], [10.002, 2.004, 17.457], [0.598, 0.034, 17.623], [1.396, 5.602, 18.052], [8.157, 9.754, 16.068], [6.627, 0.52, 22.024], [10.326, 2.922, 13.063], [10.043, 3.02, 19.278], [10.127, 9.649, 23.49], [1.379, 8.356, 23.12], [4.877, 9.608, 21.539], [1.379, 1.638, 21.733], [8.459, 9.457, 19.404], [3.242, 1.654, 18.302], [4.878, 4.359, 21.538], [6.628, 1.956, 23.55], [6.628, 9.647, 23.495], [4.878, 8.354, 23.123], [6.659, 8.235, 19.19], [8.377, 1.637, 21.733], [3.127, 0.521, 22.024], [1.353, 4.072, 19.393], [1.377, 6.886, 21.732], [4.907, 9.234, 19.459], [10.127, 5.772, 22.024], [4.878, 3.105, 23.122], [1.538, 2.571, 17.853], [7.981, 3.332, 14.434], [2.879, 0.004, 16.606], [10.172, 8.179, 19.496], [3.118, 8.232, 19.55], [6.597, 6.991, 17.379], [3.168, 3.054, 19.739], [3.502, 6.18, 15.954], [10.194, 3.444, 16.17], [6.629, 1.598, 18.217], [0.135, 7.463, 14.307], [4.68, 8.224, 17.523], [7.41, 7.05, 13.841], [7.041, 5.985, 15.539], [6.501, 0.513, 16.121], [8.066, 2.048, 10.272], [1.58, 0.332, 13.534], [4.896, 9.796, 16.17], [3.197, 6.691, 18.001], [4.882, 2.783, 17.853], [9.258, 0.843, 15.397]]}, "structure_after_r2SCAN": {"cell_angstrom": [10.5, 10.5, 29.0], "elements": "O O Si O O O O O O Si Si Si Si O O Si O Si O O O Si Si O O Si O O Si O O O O Si O Si Si O O Si O O O O O O O O Si O O O Si O O O O Si Si Si Si O Si Si O O O O O Si O O Hf O O Hf O Hf Hf O O O Hf Hf O O Hf O Hf O Hf O O O Hf O Hf O O O O O Hf O O O O O O O O O O O O O O O O Hf O O Hf Hf O O O Hf O O Hf Hf O O O Hf O O Hf Hf O Hf Hf Hf O O O O O Zr O O O Zr Zr O Zr O O Na Na Zr Zr O O", "tags": "110010010100100011101110111010101001111001101001011001010110000100111010212121212121211122222212111112212222111211112111111211222211222212212122111111111111111111111", "positions_angstrom": [[7.401, 0.819, 12.35], [4.345, 8.57, 10.029], [0.344, 5.976, 6.376], [9.718, 9.804, 5.565], [2.562, 2.074, 9.588], [4.152, 6.838, 8.063], [7.251, 0.693, 5.449], [7.149, 6.086, 11.902], [0.529, 8.757, 7.683], [6.959, 9.956, 11.599], [0.458, 9.596, 9.056], [3.5, 6.407, 6.636], [3.026, 4.13, 11.974], [6.832, 5.11, 6.926], [0.654, 3.058, 8.108], [5.507, 4.121, 6.795], [6.895, 10.35, 9.963], [9.687, 9.159, 11.713], [7.928, 5.72, 9.283], [6.113, 8.684, 8.069], [1.45, 4.47, 11.639], [5.225, 3.575, 9.934], [7.77, 5.126, 10.805], [4.323, 5.068, 6.179], [10.064, 0.045, 12.45], [3.038, 9.125, 10.782], [3.662, 4.727, 13.312], [5.189, 3.599, 8.303], [0.996, 2.059, 9.281], [5.562, 2.706, 5.923], [6.721, 3.867, 10.495], [8.28, 10.356, 7.652], [0.936, 8.903, 15.039], [6.818, 10.139, 8.336], [4.544, 0.043, 5.533], [3.493, 1.663, 10.846], [3.464, 6.053, 14.257], [5.663, 9.186, 12.223], [9.742, 9.347, 10.053], [5.759, 1.071, 6.086], [3.595, 9.379, 7.683], [4.748, 7.06, 13.674], [9.215, 4.455, 11.173], [9.48, 6.137, 7.306], [2.022, 6.587, 13.833], [8.721, 3.647, 7.656], [3.735, 7.748, 5.674], [1.748, 9.04, 9.883], [0.486, 8.895, 6.049], [0.083, 2.434, 10.539], [0.025, 7.911, 12.238], [1.92, 6.02, 6.854], [4.563, 8.34, 8.487], [8.458, 5.198, 17.626], [1.916, 9.595, 5.604], [4.031, 4.427, 10.676], [0.292, 7.362, 5.48], [4.428, 8.554, 13.073], [1.551, 9.234, 16.466], [8.717, 0.44, 6.181], [3.476, 9.358, 6.055], [0.119, 4.393, 5.897], [10.071, 3.192, 6.892], [0.033, 3.634, 11.682], [9.642, 1.796, 6.179], [0.574, 0.648, 8.679], [3.074, 8.363, 12.182], [3.267, 0.15, 11.254], [4.992, 2.016, 10.379], [8.234, 5.179, 7.793], [8.078, 8.818, 11.832], [5.866, 0.78, 7.682], [6.709, 5.309, 21.868], [10.289, 6.08, 15.906], [4.96, 6.422, 21.577], [8.907, 1.505, 13.655], [6.708, 3.936, 23.34], [5.043, 3.826, 19.278], [1.461, 2.645, 22.968], [8.642, 7.897, 17.365], [3.211, 3.936, 23.339], [8.492, -0.028, 17.804], [8.46, 7.896, 22.964], [8.866, 4.415, 15.486], [1.462, 9.151, 21.381], [4.996, -0.154, 17.952], [8.377, 3.797, 19.238], [3.035, -0.136, 19.641], [3.209, 5.309, 21.865], [3.209, 9.186, 23.34], [10.21, 0.062, 21.864], [10.21, 3.939, 23.341], [3.21, 1.495, 23.394], [6.71, 6.745, 23.393], [1.343, 9.034, 19.318], [1.461, 3.9, 21.384], [10.224, 6.303, 17.91], [10.142, 5.057, 19.672], [9.09, 5.676, 13.772], [4.106, 9.582, 14.244], [6.771, -0.207, 19.737], [8.458, 3.9, 21.385], [8.46, 2.645, 22.967], [5.146, 5.304, 17.826], [10.21, 1.497, 23.392], [3.209, 6.745, 23.39], [4.96, 1.174, 21.577], [10.21, 6.748, 23.392], [6.712, 2.536, 19.594], [6.56, 8.096, 15.632], [8.773, 8.222, 14.39], [8.458, 9.15, 21.38], [8.151, 2.55, 17.494], [10.22, -0.269, 19.825], [3.059, 2.501, 12.151], [1.641, 7.862, 17.397], [8.459, 6.425, 21.576], [3.297, 5.085, 19.652], [6.759, 5.041, 19.766], [10.083, 1.621, 17.285], [0.643, -0.366, 17.477], [1.48, 5.197, 17.889], [8.252, 9.402, 15.973], [6.709, 0.06, 21.867], [10.301, 2.835, 13.032], [10.132, 2.6, 19.122], [10.209, 9.188, 23.333], [1.461, 7.895, 22.964], [4.959, 9.147, 21.383], [1.461, 1.177, 21.577], [8.546, 9.035, 19.268], [3.316, 1.245, 18.149], [4.961, 3.898, 21.382], [6.711, 1.495, 23.393], [6.71, 9.186, 23.339], [4.96, 7.893, 22.966], [6.731, 7.817, 19.071], [8.46, 1.176, 21.576], [3.209, 0.06, 21.868], [1.44, 3.654, 19.233], [1.459, 6.425, 21.575], [4.974, 8.833, 19.319], [10.209, 5.311, 21.868], [4.961, 2.644, 22.966], [1.622, 2.174, 17.675], [7.956, 3.034, 14.372], [2.95, -0.414, 16.517], [10.258, 7.752, 19.352], [3.204, 7.794, 19.414], [6.654, 6.594, 17.304], [3.237, 2.61, 19.595], [3.566, 5.948, 15.827], [10.246, 3.1, 16.02], [6.716, 1.194, 18.093], [0.155, 7.136, 14.145], [4.783, 7.834, 17.4], [7.414, 6.786, 13.842], [7.08, 5.625, 15.454], [6.599, 0.134, 15.99], [8.111, 1.953, 10.36], [1.713, -0.072, 13.476], [4.985, 9.425, 16.061], [3.267, 6.301, 17.886], [4.956, 2.377, 17.712], [9.35, 0.527, 15.337]]}, "run_times": ["melt and quench of 2 cells with the learned potential PET-MAD, 64 runs (165 atoms): 2,110 to 6,546 s each on 4 vCPUs (AMD EPYC, Intel Xeon).", "r²SCAN relaxation, 128 runs (165 atoms): 109 to 1,124 s each on 16 vCPUs (AMD EPYC, Intel Xeon).", "HSE06 single point, 4 runs (165 atoms): 453 to 757 s each on 16 vCPUs (AMD EPYC)."]}